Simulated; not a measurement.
{"formula": "Cs4CuGe2O7", "space_group": "P-1", "property": "effective masses", "method": {"name": "r²SCAN without spin–orbit coupling or phonons, as the bare bands' conductivity masses, averaged over each edge's carriers at 300 K", "program": "The DFT code and BoltzTraP2 26.3.1"}, "notes": ["A carrier's mass is the harmonic mean over directions.", "The distance to the next band is the least at one k-point, among the states within 0.1 eV of the edge.", "The moments are held in their order, which a real crystal may have lost at 300 K. Another order, even of nearly the same energy, can halve or double a heavy mass.", "Values are capped at 50 mₑ. A heavier mass is only rough, and the interpolation's noise can make it far too light.", "The remaining notes are on the crystal's structure and ground state.", "r²SCAN can choose the wrong magnetic order, or give one to a crystal that really has none."], "caution": "Some of these results are doubtful; see the notes after them.", "values": {"electron_mass_mₑ": "over 50", "electron_masses_by_direction_mₑ": {"at 11° from a": "over 50", "at 21° from b": "over 50", "normal to the ab plane": "over 50"}, "electron_density_of_states_mass_mₑ": 15, "effective_density_of_conduction_states_at_300_K_per_cm3": 1.4e+21, "distance_to_the_next_conduction_band_of_its_spin_eV": 0.97, "hole_mass_mₑ": "over 50", "hole_masses_by_direction_mₑ": {"along a": 26, "at 11° from b": "over 50", "at 3° from the normal to the ab plane": "over 50"}, "hole_density_of_states_mass_mₑ": 15, "effective_density_of_valence_states_at_300_K_per_cm3": 1.5e+21, "distance_to_the_next_valence_band_of_its_spin_eV": 0.79}, "structure": {"cell": {"a": 6.595, "b": 7.638, "c": 7.685, "alpha": 115.57, "beta": 108.64, "gamma": 99.79}, "sites": [["Cs", "2i", 0.1797, 0.7725, 0.4072], ["Cs", "2i", 0.4517, 0.7292, 0.9599], ["Cu", "1a", 0, 0, 0], ["Ge", "2i", 0.2756, 0.2707, 0.4161], ["O", "1h", 0.5, 0.5, 0.5], ["O", "2i", 0.0086, 0.2499, 0.2418], ["O", "2i", 0.2961, 0.2621, 0.6406], ["O", "2i", 0.2995, 0.0545, 0.2166]], "relaxed_in": "r²SCAN", "starting_structure": "a calculated one from the Open Quantum Materials Database"}, "ground_state": {"method": "r²SCAN", "program": "dft", "energy_above_hull_meV_per_atom": 11, "magnetic_order": "antiferromagnetic", "kind_of_order_is_decided_in_this_method": false}, "notes_on_the_results": {"notes": ["Electrons: 52 mₑ at 11° from a, 100 at 21° from b and 2000 normal to the ab plane, with a harmonic mean of 100. Their density-of-states mass, with all bands and valleys, is 14.6 mₑ. At the edge's own wavevector, the next band of its spin lies 1.96 eV higher. Among the states within 0.1 eV of the edge, that vertical distance falls to about 0.97 eV.", "Holes: 26.3 mₑ along a, 230 at 11° from b and 1800 at 3° from the normal to the ab plane, with a harmonic mean of 70. Their density-of-states mass, with all bands and valleys, is 15.2 mₑ. At the edge's own wavevector, the next band of its spin lies 0.87 eV lower. Among the states within 0.1 eV of the edge, that vertical distance falls to about 0.79 eV.", "The gap of these bands, 1.71 eV, is well under HSE06's, 3.86, but HSE06 can overstate the gaps of such compounds, so either may be the nearer.", "The magnetic cell is twice as large as the crystal's primitive cell. That folds the bands, so the next band can be the same one, brought from another wavevector.", "The remaining notes are on the crystal's structure and ground state.", "The magnetic order is undecided, since the lowest states are too close to rank with confidence.", "The gap depends on the order: in r²SCAN and on the same k-points, another state, with a net moment of 1.0 μB per formula unit, has a gap that is 0.11 eV narrower.", "Without a U, the gap in r²SCAN of a compound with moments on an open d shell can be several times too narrow."], "on_the_method": {"known_error": "We have no test on magnets or on bands as narrow as its electrons' and holes', whose masses depend strongly on the functional, and whose real carriers often hop as small polarons."}}, "run_times": {"this_property": ["r²SCAN single point with band energies, 4 runs (28 atoms, 80 k-points, spin-polarised): from 91 s (bands at 40 k-points) to 4.1 min (bands at 320 k-points) on 16 vCPUs (Intel Xeon), summing to 10 min.", "BoltzTraP2, band interpolation and Boltzmann transport (28 atoms, 4 bands, 50 irreducible k-points): 3 s on 4 vCPUs (AMD EPYC).", "Together these used 2.8 vCPU-hours."]}}